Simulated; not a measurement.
{"series": "the reactions of one O vacancy (at O106, a vacancy of O) in a stack of amorphous SiO₂ on amorphous InGaZnO₄ (model 2), by the reagent", "what_changes": "the reagent", "about": "These values are gathered from the members' own records, and the series may have further members that aren't given here. A pair of members is compared in the methods that have both. The methods disagree on it if two put it in opposite orders, each by more than any stated margin, and it's otherwise too close to tell if one is within that margin. Signs are counted likewise. A percentage is null where the mean size is within the margin. Agreement between methods doesn't show that they're right.", "quantities": [{"quantity": "the barrier from the start, in eV", "methods_and_checks": [{"for": ["H that leaves", "a proton that strips its H"], "about": "Plane-wave PAW DFT, with waves that fade out about a cutoff of 510 eV and end at 561, the one k-point (¼, ¼, ¼) and 0.01 eV of Gaussian smearing. A learned potential proposed each route, and r²SCAN and HSE06 each relaxed its ends and its elastic band, unless a member's note says otherwise. The other hybrids are single points on HSE06's path, and the other functionals on r²SCAN's. Each member has its own lowest route, so the partner atoms can differ, as well as what the series changes. A route has a start and an end. Each is this route's own local minimum, with the reactants or the products side by side, and their lowest form can lie well under it. Against 10 measured activation energies of H₂'s reaction with dangling bonds and of the H's loss, with zero-point terms, HSE06 was 0.35 eV off on average (16% of their size). That missed our marks, but beat predicting no change between like cases. The others' mean misses were: HISS 0.36 eV (17%), r²SCAN 0.39 eV (18%). At the Si and Ge of a channel, its barriers counted from H₂ in the gas were on average 0.33 eV too low (21%), and its energies to free an H atom 0.48 eV too high (18%). Some of the measured barriers count from H₂ dissolved in the oxide, which could move that first error by 0.1 eV (6%) either way. Those are all in Si, SiGe, SiC or SiO₂, and no other material's, passivant's or step's energy was checked."}, {"for": ["H₂"], "about": "Plane-wave PAW DFT, with waves that fade out about a cutoff of 510 eV and end at 561, the one k-point (¼, ¼, ¼) and 0.01 eV of Gaussian smearing. A learned potential proposed each route, and r²SCAN and HSE06 each relaxed its ends and its elastic band, unless a member's note says otherwise. The other hybrids are single points on HSE06's path, and the other functionals on r²SCAN's. Each member has its own lowest route, so the partner atoms can differ, as well as what the series changes. A route has a start and an end. Each is this route's own local minimum, with the reactants or the products side by side, and their lowest form can lie well under it. A site alone was relaxed once from the clean stack's structure, with no search for lower forms. Against 10 measured activation energies of H₂'s reaction with dangling bonds and of the H's loss, with zero-point terms, HSE06 was 0.35 eV off on average (16% of their size). That missed our marks, but beat predicting no change between like cases. The others' mean misses were: HISS 0.36 eV (17%), r²SCAN 0.39 eV (18%). At the Si and Ge of a channel, its barriers counted from H₂ in the gas were on average 0.33 eV too low (21%), and its energies to free an H atom 0.48 eV too high (18%). Some of the measured barriers count from H₂ dissolved in the oxide, which could move that first error by 0.1 eV (6%) either way. Those are all in Si, SiGe, SiC or SiO₂, and no other material's, passivant's or step's energy was checked."}], "members": [{"member": "H that leaves", "note": "The step is H in the O vacancy → the vacancy + H on a nearby anion, in a cell of charge +1. In HSE06 and r²SCAN an atom over 5 Å away moves by over 0.4 Å between the ends, so the energies may include a change in the stack itself. In r²SCAN another route's end, with the products placed otherwise, lies 0.37 eV under this one's, so the barrier from there is that much higher. The two paths differ in whether Zn56–O86 and In36–O87 change, so some of the functionals' spread may come from that. HSE06's end relaxed to another structure than r²SCAN's, with an atom over 0.7 Å away, so their reaction energies and the barriers from there can't be compared.", "HSE06": 1.51, "HISS": 1.72, "r²SCAN": 1.39}, {"member": "H₂", "note": "The step is the O vacancy + H₂ → 2 H on its cations.", "HSE06": 0.94, "HISS": 1.02, "r²SCAN": 0.86, "r²SCAN+rVV10": 0.86, "RPBE": 0.93}, {"member": "a proton that strips its H", "note": "The step is H in the O vacancy + H on a nearby anion → the vacancy + H₂, in a cell of charge +2. In HSE06 and r²SCAN the program warned that an end may lie above its minimum, which would make the barrier from it too low. In HSE06 and r²SCAN an atom over 5 Å away moves by over 0.4 Å between the ends, so the energies may include a change in the stack itself. In HSE06 the path dips at least 0.05 eV under its start on that side of the top, so the barrier from that dip is higher. In r²SCAN the path dips at least 0.05 eV under its end on that side of the top, so the barrier from that dip is higher. In r²SCAN another route's start, with the reactants placed otherwise, lies 0.30 eV under this one's, so the barrier from there is that much higher. The two paths differ in whether In32–O222 and In40–O78 change, so some of the functionals' spread may come from that."}]}, {"quantity": "the reverse barrier, in eV", "methods_and_checks": [{"for": ["H that leaves", "a proton that strips its H"], "about": "Plane-wave PAW DFT, with waves that fade out about a cutoff of 510 eV and end at 561, the one k-point (¼, ¼, ¼) and 0.01 eV of Gaussian smearing. A learned potential proposed each route, and r²SCAN and HSE06 each relaxed its ends and its elastic band, unless a member's note says otherwise. The other hybrids are single points on HSE06's path, and the other functionals on r²SCAN's. Each member has its own lowest route, so the partner atoms can differ, as well as what the series changes. A route has a start and an end. Each is this route's own local minimum, with the reactants or the products side by side, and their lowest form can lie well under it. Against 10 measured activation energies of H₂'s reaction with dangling bonds and of the H's loss, with zero-point terms, HSE06 was 0.35 eV off on average (16% of their size). That missed our marks, but beat predicting no change between like cases. The others' mean misses were: HISS 0.36 eV (17%), r²SCAN 0.39 eV (18%). At the Si and Ge of a channel, its barriers counted from H₂ in the gas were on average 0.33 eV too low (21%), and its energies to free an H atom 0.48 eV too high (18%). Some of the measured barriers count from H₂ dissolved in the oxide, which could move that first error by 0.1 eV (6%) either way. Those are all in Si, SiGe, SiC or SiO₂, and no other material's, passivant's or step's energy was checked."}, {"for": ["H₂"], "about": "Plane-wave PAW DFT, with waves that fade out about a cutoff of 510 eV and end at 561, the one k-point (¼, ¼, ¼) and 0.01 eV of Gaussian smearing. A learned potential proposed each route, and r²SCAN and HSE06 each relaxed its ends and its elastic band, unless a member's note says otherwise. The other hybrids are single points on HSE06's path, and the other functionals on r²SCAN's. Each member has its own lowest route, so the partner atoms can differ, as well as what the series changes. A route has a start and an end. Each is this route's own local minimum, with the reactants or the products side by side, and their lowest form can lie well under it. A site alone was relaxed once from the clean stack's structure, with no search for lower forms. Against 10 measured activation energies of H₂'s reaction with dangling bonds and of the H's loss, with zero-point terms, HSE06 was 0.35 eV off on average (16% of their size). That missed our marks, but beat predicting no change between like cases. The others' mean misses were: HISS 0.36 eV (17%), r²SCAN 0.39 eV (18%). At the Si and Ge of a channel, its barriers counted from H₂ in the gas were on average 0.33 eV too low (21%), and its energies to free an H atom 0.48 eV too high (18%). Some of the measured barriers count from H₂ dissolved in the oxide, which could move that first error by 0.1 eV (6%) either way. Those are all in Si, SiGe, SiC or SiO₂, and no other material's, passivant's or step's energy was checked."}], "members": [{"member": "H that leaves", "note": "The step is H in the O vacancy → the vacancy + H on a nearby anion, in a cell of charge +1. The two functionals' paths differ, so only the values on HSE06's are given here. In HSE06 and r²SCAN an atom over 5 Å away moves by over 0.4 Å between the ends, so the energies may include a change in the stack itself. In r²SCAN another route's end, with the products placed otherwise, lies 0.37 eV under this one's, so the barrier from there is that much higher. The two paths differ in whether Zn56–O86 and In36–O87 change, so some of the functionals' spread may come from that. HSE06's end relaxed to another structure than r²SCAN's, with an atom over 0.7 Å away, so their reaction energies and the barriers from there can't be compared.", "HSE06": 2.01, "HISS": 2.16}, {"member": "H₂", "note": "The step is the O vacancy + H₂ → 2 H on its cations.", "HSE06": 1.7, "HISS": 1.92, "r²SCAN": 1.63, "r²SCAN+rVV10": 1.61, "RPBE": 1.46}, {"member": "a proton that strips its H", "note": "The step is H in the O vacancy + H on a nearby anion → the vacancy + H₂, in a cell of charge +2. In HSE06 and r²SCAN the program warned that an end may lie above its minimum, which would make the barrier from it too low. In HSE06 and r²SCAN an atom over 5 Å away moves by over 0.4 Å between the ends, so the energies may include a change in the stack itself. In HSE06 the path dips at least 0.05 eV under its start on that side of the top, so the barrier from that dip is higher. In r²SCAN the path dips at least 0.05 eV under its end on that side of the top, so the barrier from that dip is higher. In r²SCAN another route's start, with the reactants placed otherwise, lies 0.30 eV under this one's, so the barrier from there is that much higher. The two paths differ in whether In32–O222 and In40–O78 change, so some of the functionals' spread may come from that.", "HSE06": 0.0, "HISS": 0.0, "r²SCAN": 0.01}], "agreement": {"margin": 0.05, "all methods": {"on_each_member's_sign": {"agree": 2, "disagree": 0, "too_close_to_tell": 1}, "on_each_pair's_order": {"agree": 3, "disagree": 0}}, "HISS against HSE06": {"on_each_member's_sign": {"agree": 2, "disagree": 0, "too_close_to_tell": 1}, "on_each_pair's_order": {"agree": 3, "disagree": 0}, "mean_difference": 0.123, "mean_absolute_difference_as_percent_of_the_mean_size": 10.0, "mean_absolute_difference_in_changes_between_members_as_percent_of_their_mean_size": 10.9}, "r²SCAN against HSE06": {"on_each_member's_sign": {"agree": 1, "disagree": 0, "too_close_to_tell": 1}, "on_each_pair's_order": {"agree": 1, "disagree": 0}, "mean_difference": -0.03, "mean_absolute_difference_as_percent_of_the_mean_size": 4.7, "mean_absolute_difference_in_changes_between_members_as_percent_of_their_mean_size": 4.7}}}, {"quantity": "the reaction energy, in eV", "methods_and_checks": [{"for": ["H that leaves", "a proton that strips its H"], "about": "Plane-wave PAW DFT, with waves that fade out about a cutoff of 510 eV and end at 561, the one k-point (¼, ¼, ¼) and 0.01 eV of Gaussian smearing. A learned potential proposed each route, and r²SCAN and HSE06 each relaxed its ends and its elastic band, unless a member's note says otherwise. The other hybrids are single points on HSE06's path, and the other functionals on r²SCAN's. Each member has its own lowest route, so the partner atoms can differ, as well as what the series changes. A route has a start and an end. Each is this route's own local minimum, with the reactants or the products side by side, and their lowest form can lie well under it. Against 10 measured activation energies of H₂'s reaction with dangling bonds and of the H's loss, with zero-point terms, HSE06 was 0.35 eV off on average (16% of their size). That missed our marks, but beat predicting no change between like cases. The others' mean misses were: HISS 0.36 eV (17%), r²SCAN 0.39 eV (18%). At the Si and Ge of a channel, its barriers counted from H₂ in the gas were on average 0.33 eV too low (21%), and its energies to free an H atom 0.48 eV too high (18%). Some of the measured barriers count from H₂ dissolved in the oxide, which could move that first error by 0.1 eV (6%) either way. Those are all in Si, SiGe, SiC or SiO₂, and no other material's, passivant's or step's energy was checked."}, {"for": ["H₂"], "about": "Plane-wave PAW DFT, with waves that fade out about a cutoff of 510 eV and end at 561, the one k-point (¼, ¼, ¼) and 0.01 eV of Gaussian smearing. A learned potential proposed each route, and r²SCAN and HSE06 each relaxed its ends and its elastic band, unless a member's note says otherwise. The other hybrids are single points on HSE06's path, and the other functionals on r²SCAN's. Each member has its own lowest route, so the partner atoms can differ, as well as what the series changes. A route has a start and an end. Each is this route's own local minimum, with the reactants or the products side by side, and their lowest form can lie well under it. A site alone was relaxed once from the clean stack's structure, with no search for lower forms. Against 10 measured activation energies of H₂'s reaction with dangling bonds and of the H's loss, with zero-point terms, HSE06 was 0.35 eV off on average (16% of their size). That missed our marks, but beat predicting no change between like cases. The others' mean misses were: HISS 0.36 eV (17%), r²SCAN 0.39 eV (18%). At the Si and Ge of a channel, its barriers counted from H₂ in the gas were on average 0.33 eV too low (21%), and its energies to free an H atom 0.48 eV too high (18%). Some of the measured barriers count from H₂ dissolved in the oxide, which could move that first error by 0.1 eV (6%) either way. Those are all in Si, SiGe, SiC or SiO₂, and no other material's, passivant's or step's energy was checked."}], "members": [{"member": "H that leaves", "note": "The step is H in the O vacancy → the vacancy + H on a nearby anion, in a cell of charge +1. The two functionals' paths differ, so only the values on HSE06's are given here. In HSE06 and r²SCAN an atom over 5 Å away moves by over 0.4 Å between the ends, so the energies may include a change in the stack itself. In r²SCAN another route's end, with the products placed otherwise, lies 0.37 eV under this one's, so the barrier from there is that much higher. The two paths differ in whether Zn56–O86 and In36–O87 change, so some of the functionals' spread may come from that. HSE06's end relaxed to another structure than r²SCAN's, with an atom over 0.7 Å away, so their reaction energies and the barriers from there can't be compared.", "HSE06": -0.5, "HISS": -0.44}, {"member": "H₂", "note": "The step is the O vacancy + H₂ → 2 H on its cations.", "HSE06": -0.75, "HISS": -0.9, "r²SCAN": -0.77, "r²SCAN+rVV10": -0.75, "RPBE": -0.53}, {"member": "a proton that strips its H", "note": "The step is H in the O vacancy + H on a nearby anion → the vacancy + H₂, in a cell of charge +2. In HSE06 and r²SCAN the program warned that an end may lie above its minimum, which would make the barrier from it too low. In HSE06 and r²SCAN an atom over 5 Å away moves by over 0.4 Å between the ends, so the energies may include a change in the stack itself. In HSE06 the path dips at least 0.05 eV under its start on that side of the top, so the barrier from that dip is higher. In r²SCAN the path dips at least 0.05 eV under its end on that side of the top, so the barrier from that dip is higher. In r²SCAN another route's start, with the reactants placed otherwise, lies 0.30 eV under this one's, so the barrier from there is that much higher. The two paths differ in whether In32–O222 and In40–O78 change, so some of the functionals' spread may come from that.", "r²SCAN": 0.94}]}]}